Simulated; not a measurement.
{"formula": "InAl3Sb4", "space_group": "P-43m", "property": "point defect", "of": {"defect": "Sb on In's site"}, "method": {"name": "r²SCAN+rVV10 supercell at one k-point, searched from several starting structures in PBEsol, corrected for its size, and set against HSE06's band edges", "program": "VASP 6.6.1, with our DFT code for the band edges and the permittivity, and pydefect 0.10.1 for the correction", "known_error": "This sort of defect wasn't checked systematically, but donors' levels deeper than 0.1 eV were 0.4 eV from measured ones on average, and anion vacancies' 0.6 eV; formation energies were 0.5 eV off for Schottky and Frenkel pairs, nearly all in halides, and a like calculation of neutral oxygen vacancies was 0.8 eV off."}, "notes": ["Charges from +2 to 0 were calculated, in a supercell of 48 atoms whose images lie 10.8 Å apart. There, at one mean-value k-point, away from Γ, VASP relaxed seven defect structures with PBEsol, and then, with r²SCAN+rVV10, the best at each charge that the defect held. A relaxation stops, often at its first step in the second functional, once it is predicted to gain under 4 meV more in the first or 8 meV in the second, and that gain is counted. One that runs out of steps may have up to 50 meV left. The size correction (after Kumagai and Oba) uses a static permittivity of 12.5.", "Only the nearest neighbours are listed, so longer bonds may be left out.", "The remaining notes are on the crystal's structure and ground state.", "Without spin–orbit coupling, a narrow gap in r²SCAN+rVV10 of a compound of Sb, Te, Hg or Tl can be too wide as well as too narrow.", "With spin–orbit coupling a gap in r²SCAN+rVV10 is usually too narrow, so it needn't be nearer the real one than the gap without."], "caution": "Some of these results are doubtful; see the notes after them.", "values": {"host_band_gap_eV": 1.51, "stable_charges": [2, 1, 0], "further_charges_may_be_stable": true, "transition_levels": [{"charges": "+2/+1", "above_valence_band_eV": 0.46, "below_conduction_band_eV": 1.04}, {"charges": "+1/0", "above_valence_band_eV": 0.86, "below_conduction_band_eV": 0.65}], "formation_energy_with_fermi_level_at_valence_band_top_eV": {"+2": 0.25, "+1": 0.72, "0": 1.58}, "formation_energy_with_fermi_level_in_mid_gap_eV": 1.47, "growth_for_these_energies": {"favours_the_defect": "most", "chemical_potentials_from_elements_at_0_K_eV": {"Sb": 0.0, "In": -0.41}, "in_equilibrium_with": ["the phases into which the crystal would decompose, in its place", "elemental Sb", "solid AlSb from the Materials Project"]}, "opposite_growth": {"chemical_potentials_from_elements_at_0_K_eV": {"Sb": -0.41, "In": 0.0}, "in_equilibrium_with": ["the phases into which the crystal would decompose, in its place", "elemental In", "solid AlSb from the Materials Project"], "adds_to_formation_energy_eV": 0.81}, "unpaired_electrons": {"+2": 0, "+1": 1, "0": 0}, "capture_of_a_carrier": {"charge_before": 0, "captures": "hole", "zero_phonon_line_eV": 0.86, "relaxation_energy_eV": 0.06, "mean_phonon_energy_meV": null, "huang_rhys_factor": null, "classical_barrier_to_nonradiative_capture_eV": null, "emission_peak_if_radiative_eV": 0.8, "emission_width_at_300_K_eV": 0.13}}, "structure": {"cell": {"a": 6.245}, "sites": [["In", "1a", 0, 0, 0], ["Al", "3c", 0, 0.5, 0.5], ["Sb", "4e", 0.2582, 0.2582, 0.2582]], "relaxed_in": "r²SCAN+rVV10", "starting_structure": "an ordered model of a disordered alloy, made by putting other elements into a structure from the Materials Project or the Crystallography Open Database and relaxing it with the learned potential PET-OMat"}, "ground_state": {"method": "r²SCAN+rVV10", "program": "our DFT code", "energy_above_hull_meV_per_atom": 6, "magnetic_order": "none"}, "notes_on_the_results": {"notes": ["Aligned by the mean electrostatic potential, HSE06's valence-band top lies 0.18 eV below r²SCAN+rVV10's, and its conduction-band bottom 0.16 eV above r²SCAN+rVV10's, whose gap is 1.17 eV with the supercell's settings. These values leave out spin–orbit coupling, which narrows the ground state's gap by 0.21 eV. Unless it is said below, a deep level stays put while those edges move, so its depth changes by that edge's shift.", "At a charge of +2, it has 4 Sb at 2.83 Å, where In had 4 Sb at 2.79 Å. At a charge of +1, with one unpaired electron and 73% of the atoms' spin on five Sb, it has 4 Sb at 2.88 Å, where In had 4 Sb at 2.79 Å. At a charge of 0, it has 4 Sb at 2.93 Å, where In had 4 Sb at 2.79 Å.", "These energies put the crystal 6 meV per atom above its competing phases of other formulas, which is within the functional's error, so it is taken as level with them, which narrows the chemical potentials' range or fixes them.", "At a charge of 0 the defect can capture a hole from the valence-band top, which frees 0.86 eV. The atoms then move, by 1.6 amu^½ Å in mass-weighted distance, and give 0.06 eV to phonons, so the emission peaks at 0.80 eV. They relax too little within the cell for the phonons' energy to be told from noise, but by a classical estimate the band is 0.13 eV wide at half its height at 300 K. As it came, that energy is 29 meV, for a Huang–Rhys factor of 2.1, which is only for information. The two states' parabolas cross 2.6 eV up, which is the classical barrier to capture without light. Any error in HSE06's gap passes into these energies. With so little relaxation the barrier can't be told from noise either. In our tests in GaN, this method's emission peaks were 0.15 to 0.9 eV too low.", "No run was made at a negative charge, since the search stops where PBEsol shows no level of the defect's own for more electrons, so such a state isn't ruled out."]}, "run_times": {"this_property": ["Our DFT code, r²SCAN single point, 2 runs (8 atoms): 6 s (54 k-points) and 9 s (256 k-points) on 4 vCPUs (AMD EPYC).", "Our DFT code, r²SCAN single point with band energies, 3 runs (8 atoms): from 7 s (54 k-points, bands at 19 k-points) to 7 s (5×5×5 k-mesh, bands at 4 k-points) on 4 vCPUs (AMD EPYC), summing to 21 s.", "Our DFT code, HSE06 single point (8 atoms, 54 k-points): 21 s on 16 vCPUs (AMD EPYC).", "Our DFT code, r²SCAN DFPT Γ-point phonons, permittivity and Born charges with their ground state (8 atoms, 5×5×5 k-mesh, 7×7×7 k-mesh for the density and further k-points of its own for the field's response): 38 s on 16 vCPUs (AMD EPYC).", "pydefect, finite-size charge corrections, 7 runs: 2 to 3 s each on 4 vCPUs (AMD EPYC), summing to 15 s.", "Its runs, timed or not, include those on the perfect crystal, and any on an element, but not those behind its hull of competing phases."]}}